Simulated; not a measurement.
{"formula": "LaCr(PO4)2", "space_group": "P-3", "property": "infrared spectrum", "method": {"name": "r²SCAN+U (U = 1 eV on Cr), from the harmonic vibrations at Γ and the Born charges, with those charges from Berry phases, and with the electronic permittivity in HSE06", "program": "dft", "known_error": "In our tests of r²SCAN on 200 measured infrared and Raman lines of 41 crystals, half of the frequencies were within 1.6% and nine in ten within 7%, soft ones worst, but no intensity was compared with a measurement; none of those tests was on a magnet."}, "notes": ["In our tests HSE06's electronic permittivity was 5% below the measured one in MnO, and 7 to 25% below PBEsol+U's in four oxides.", "By symmetry, the optical modes are 5Ag + 5Eg, seen in Raman spectra alone; and 6Au + 6Eu, seen in infrared spectra alone.", "Only a few kinds of bond are examined in naming a mode's motion, so it may also stretch others.", "The lines are at their harmonic, transverse frequencies. Stability away from Γ wasn't calculated. Intensities are areas, averaged over directions and for a mole of the formula as it's written. A relative one has the largest as 100, and is null where symmetry forbids the line. Brackets give the direction of the field that is absorbed. Only the main shares of the kinetic energy are given.", "The remaining notes are on the crystal's structure and ground state.", "In our tests on oxides, the gap in r²SCAN with a U missed measured ones by 0.5 eV on average, and was about as often too wide as too narrow.", "r²SCAN+U can choose the wrong magnetic order, or give one to a crystal that really has none."], "caution": "The crystal's structure or ground state is in some doubt; see the notes after the results.", "values": {"infrared_active_lines": 12, "strongest_line_cm-1": 1029, "its_intensity_km_per_mol": 5152, "total_intensity_km_per_mol": 10274, "highest_polar_longitudinal_frequency_cm-1": 1169, "lines": [{"frequency_cm-1": 71, "symmetry": "Eu (⊥ c)", "relative_intensity": 9, "raman_active": false, "kinetic_energy": "La 56%, O 30%"}, {"frequency_cm-1": 146, "symmetry": "Eg", "relative_intensity": null, "raman_active": true, "kinetic_energy": "O 87%"}, {"frequency_cm-1": 163, "symmetry": "Eu (⊥ c)", "relative_intensity": 0, "raman_active": false, "kinetic_energy": "O 87%", "motion": "turns PO₄ groups"}, {"frequency_cm-1": 173, "symmetry": "Au (∥ c)", "relative_intensity": 7, "raman_active": false, "kinetic_energy": "La 59%, O 27%"}, {"frequency_cm-1": 207, "symmetry": "Ag", "relative_intensity": null, "raman_active": true, "kinetic_energy": "O 78%, P 22%"}, {"frequency_cm-1": 257, "symmetry": "Au (∥ c)", "relative_intensity": 0, "raman_active": false, "kinetic_energy": "O 86%", "motion": "turns PO₄ groups"}, {"frequency_cm-1": 279, "symmetry": "Eg", "relative_intensity": null, "raman_active": true, "kinetic_energy": "O 84%, P 16%"}, {"frequency_cm-1": 327, "symmetry": "Ag", "relative_intensity": null, "raman_active": true, "kinetic_energy": "O 78%, P 22%"}, {"frequency_cm-1": 327, "symmetry": "Eu (⊥ c)", "relative_intensity": 23, "raman_active": false, "kinetic_energy": "Cr 53%, O 46%"}, {"frequency_cm-1": 432, "symmetry": "Eu (⊥ c)", "relative_intensity": 4, "raman_active": false, "kinetic_energy": "O 84%", "motion": "bends PO₄ groups"}, {"frequency_cm-1": 442, "symmetry": "Eg", "relative_intensity": null, "raman_active": true, "kinetic_energy": "O 98%", "motion": "bends PO₄ groups"}, {"frequency_cm-1": 444, "symmetry": "Au (∥ c)", "relative_intensity": 5, "raman_active": false, "kinetic_energy": "Cr 72%, O 20%", "motion": "stretches Cr–O"}, {"frequency_cm-1": 536, "symmetry": "Au (∥ c)", "relative_intensity": 11, "raman_active": false, "kinetic_energy": "O 75%, P 23%", "motion": "bends PO₄ groups"}, {"frequency_cm-1": 575, "symmetry": "Ag", "relative_intensity": null, "raman_active": true, "kinetic_energy": "O 87%", "motion": "bends PO₄ groups"}, {"frequency_cm-1": 603, "symmetry": "Eg", "relative_intensity": null, "raman_active": true, "kinetic_energy": "O 67%, P 33%", "motion": "bends PO₄ groups"}, {"frequency_cm-1": 611, "symmetry": "Eu (⊥ c)", "relative_intensity": 8, "raman_active": false, "kinetic_energy": "O 58%, P 34%", "motion": "bends PO₄ groups"}, {"frequency_cm-1": 1008, "symmetry": "Ag", "relative_intensity": null, "raman_active": true, "kinetic_energy": "O 94%", "motion": "stretches P–O"}, {"frequency_cm-1": 1010, "symmetry": "Au (∥ c)", "relative_intensity": 1, "raman_active": false, "kinetic_energy": "O 98%", "motion": "stretches P–O symmetrically"}, {"frequency_cm-1": 1029, "symmetry": "Eu (⊥ c)", "relative_intensity": 100, "raman_active": false, "kinetic_energy": "O 63%, P 37%", "motion": "stretches P–O antisymmetrically"}, {"frequency_cm-1": 1035, "symmetry": "Au (∥ c)", "relative_intensity": 31, "raman_active": false, "kinetic_energy": "O 60%, P 40%", "motion": "stretches P–O antisymmetrically"}, {"frequency_cm-1": 1053, "symmetry": "Eg", "relative_intensity": null, "raman_active": true, "kinetic_energy": "O 64%, P 36%", "motion": "stretches P–O antisymmetrically"}, {"frequency_cm-1": 1107, "symmetry": "Ag", "relative_intensity": null, "raman_active": true, "kinetic_energy": "O 63%, P 37%", "motion": "stretches P–O antisymmetrically"}]}, "structure": {"cell": {"a": 4.886, "c": 6.914}, "sites": [["La", "1a", 0, 0, 0], ["Cr", "1b", 0, 0, 0.5], ["P", "2d", "1/3", "2/3", 0.2526], ["O", "2d", "1/3", "2/3", 0.0306], ["O", "6g", 0.0743, 0.3374, 0.3174]], "relaxed_in": "r²SCAN+U (U = 1 eV on Cr)", "starting_structure": "a calculated one from the Alexandria database"}, "ground_state": {"method": "r²SCAN+U", "program": "dft", "energy_above_hull_meV_per_atom": 21, "magnetic_order": "ferromagnetic", "kind_of_order_is_decided_in_this_method": false}, "notes_on_the_results": {"notes": ["The Born charges, as means over directions and each element's atoms, are 4.22 for La, 3.52 for Cr, 3.80 for P and −1.92 for O. A line's dipole needn't follow from the mean Born charges, since their principal values run from −3.23 to −1.03 for O.", "The remaining notes are on the crystal's structure and ground state.", "The magnetic order is undecided, since the lowest states are too close to rank with confidence.", "The gap depends on the order: in r²SCAN+U and on the same k-points, another state, with opposed spins and no net moment, has a gap that is 0.13 eV wider."]}, "run_times": {"this_property": ["r²SCAN+U finite-difference Γ-point phonons with their ground state (12 atoms, 81 k-points, spin-polarised): 70 s on 16 vCPUs (Intel Xeon).", "r²SCAN+U single point with Berry-phase polarisation (12 atoms, 100 k-points, spin-polarised): 20 s on 4 vCPUs (Intel Xeon).", "r²SCAN+U single point with Berry-phase polarisation, 12 runs (12 atoms, 100 k-points, spin-polarised): 9 to 16 s each on 16 vCPUs, summing to 2.3 min.", "HSE06 single point (12 atoms, 18 k-points, spin-polarised): 11 s on 16 vCPUs (AMD EPYC).", "HSE06 DFPT permittivity and Born charges with their ground state (12 atoms, 18 k-points, further k-points of its own for the field's response, spin-polarised): 66 s on 16 vCPUs (AMD EPYC).", "Together these used 78 vCPU-minutes."]}}